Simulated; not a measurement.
{"formula": "Ag2In2GeSe6", "space_group": "Cc", "property": "Seebeck coefficient against doping and temperature", "of": {"carriers": "holes"}, "method": {"name": "Boltzmann equation at a constant relaxation time, on HSE06's bands with spin–orbit coupling, as our own script fitted them to its levels and r²SCAN's", "program": "The DFT code and BoltzTraP2 26.3.1", "known_error": "In our tests on 16 doped crystals with gaps under 1 eV in r²SCAN, it missed 66 measured coefficients by 20 μV/K in the median, and nine in ten by under 70. Our checks add no k-points between the lines that a note describes, so a value can occasionally be off by several times what they show, above all where many bands cross near an edge, as in a supercell."}, "notes": ["Each mass is that of one parabolic band with as many holes and the same conductivity or Seebeck coefficient.", "The values without an axis are for grains of all orientations side by side. In so low a symmetry the axes are the conductivity's principal ones, which are found anew at each doping and temperature.", "While one sign of carrier conducts, the coefficient depends on how the relaxation time changes with energy, and not on its length. The second set of values has scattering in proportion to the density of states, which in doped crystals missed measurements by more, nearly always falling short, and sometimes had the wrong sign.", "Doping only moves the Fermi level in the static crystal's bands, which is crude at 10²¹ per cm³. Phonon drag and polarons are left out, and whether the crystal can be so doped or so heated isn't calculated.", "The remaining notes are on the crystal's structure and ground state.", "r²SCAN+rVV10 puts Cu's and Ag's filled d levels too high, so such a compound's gap is typically 0.6 to 1.1 eV too narrow, and can close."], "caution": "Some of these results are doubtful; see the notes after them.", "values": {"net_doping_per_cm3": [1e+18, 1e+19, 1e+20, 1e+21], "seebeck_coefficient_microvolt_per_K": {"300 K": [531, 337, 171, 75], "600 K": [670, 472, 283, 128], "900 K": [735, 540, 345, 166]}, "seebeck_coefficient_with_scattering_by_density_of_states_microvolt_per_K": {"300 K": [448, 253, 83, 5], "600 K": [564, 367, 179, 51], "900 K": [564, 443, 251, 96]}, "seebeck_coefficient_by_axis_microvolt_per_K": {"best conducting": {"300 K": [524, 329, 160, 75], "600 K": [645, 448, 258, 138], "900 K": [747, 552, 358, 186]}, "second": {"300 K": [521, 327, 163, 63], "600 K": [668, 471, 284, 128], "900 K": [711, 516, 323, 166]}, "third": {"300 K": [580, 385, 214, 91], "600 K": [714, 516, 322, 116], "900 K": [748, 554, 354, 137]}}, "conductivity_over_relaxation_time_1e18_per_ohm_m_s": {"300 K": [0.023, 0.22, 2.0, 13], "600 K": [0.016, 0.15, 1.5, 11], "900 K": [0.012, 0.12, 1.2, 9.9]}, "conductivity_over_relaxation_time_by_axis_1e18_per_ohm_m_s": {"best conducting": {"300 K": [0.031, 0.3, 2.6, 14], "600 K": [0.019, 0.18, 1.7, 12], "900 K": [0.014, 0.14, 1.3, 12]}, "second": {"300 K": [0.027, 0.26, 2.2, 14], "600 K": [0.017, 0.17, 1.6, 12], "900 K": [0.013, 0.13, 1.2, 10]}, "third": {"300 K": [0.01, 0.11, 1.1, 11], "600 K": [0.011, 0.11, 1.1, 9.4], "900 K": [0.0096, 0.096, 0.95, 7.8]}}, "undoped_seebeck_coefficient_microvolt_per_K": {"900 K": -624}, "undoped_seebeck_coefficient_with_scattering_by_density_of_states_microvolt_per_K": {"900 K": -737}, "undoped_seebeck_coefficient_by_axis_microvolt_per_K": {"best conducting": {"900 K": -664}, "second": {"900 K": -626}, "third": {"900 K": -577}}, "undoped_conductivity_over_relaxation_time_1e18_per_ohm_m_s": {"900 K": 0.0016}, "undoped_conductivity_over_relaxation_time_by_axis_1e18_per_ohm_m_s": {"best conducting": {"900 K": 0.0018}, "second": {"900 K": 0.0016}, "third": {"900 K": 0.0015}}, "undoped_carriers_of_each_sign_per_cm3": {"900 K": 1.3e+16}, "fermi_level_below_the_valence_band_top_eV": {"300 K": [-0.09, -0.03, 0.04, 0.16], "600 K": [-0.27, -0.15, -0.02, 0.14], "900 K": [-0.47, -0.29, -0.11, 0.1]}, "conductivity_mass_in_electron_masses": {"300 K": [1.2, 1.3, 1.4, 2.2], "600 K": [1.8, 1.8, 1.9, 2.5], "900 K": [2.4, 2.4, 2.4, 2.9]}, "seebeck_mass_in_electron_masses": {"300 K": [1.3, 1.4, 1.6, 2.6], "600 K": [2.0, 2.0, 2.1, 2.5], "900 K": [2.2, 2.2, 2.2, 2.4]}, "highest_power_factor_over_relaxation_time_1e10_W_per_m_K2_s": {"300 K": 7.4, "600 K": 19, "900 K": 27}, "doping_at_that_power_factor_per_cm3": {"300 K": 7e+20, "600 K": 7e+20, "900 K": 1e+21}, "seebeck_coefficient_at_that_power_factor_microvolt_per_K": {"300 K": 88, "600 K": 146, "900 K": 166}, "with_a_coefficient_of_at_least_100_microvolt_per_K": {"highest_power_factor_over_relaxation_time_1e10_W_per_m_K2_s": {"300 K": 7.3}, "doping_at_that_power_factor_per_cm3": {"300 K": 5e+20}, "seebeck_coefficient_at_that_power_factor_microvolt_per_K": {"300 K": 100}}, "gap_of_these_bands_eV": 1.34}, "structure": {"cell": {"a": 12.758, "b": 7.512, "c": 12.707, "beta": 109.69}, "sites": [["Ag", "4a", 0, 0.0906, 0], ["Ag", "4a", 0.2044, 0.2883, 0.6659], ["In", "4a", 0.0231, 0.4051, 0.3102], ["In", "4a", 0.3406, 0.0632, 0.0084], ["Ge", "4a", 0.2747, 0.2364, 0.2502], ["Se", "4a", 0.0135, 0.2612, 0.4942], ["Se", "4a", 0.1953, 0.0082, 0.8072], ["Se", "4a", 0.1967, 0.2666, 0.0567], ["Se", "4a", 0.2305, 0.4863, 0.3374], ["Se", "4a", 0.3941, 0.2347, 0.6217], ["Se", "4a", 0.4674, 0.2455, 0.2949]], "relaxed_in": "r²SCAN+rVV10", "starting_structure": "a measured one from the Crystallography Open Database"}, "ground_state": {"method": "r²SCAN+rVV10", "program": "dft", "energy_above_hull_meV_per_atom": 7, "magnetic_order": "none"}, "notes_on_the_results": {"notes": ["The bands are r²SCAN's, corrected by a fit to HSE06's own levels at 34 k-points. Near the edges the fit misses a point that is left out of it by about 4 meV, on average.", "The bands have a gap of 1.34 eV, against a gap of 0.80 eV in r²SCAN with spin–orbit coupling.", "Within 0.3 eV of their top, the valence bands have maxima at Γ (one valley), at Γ (one valley, 0.07 eV lower), at Γ (one valley, 0.15 eV lower) and at a point near k = (0, 0.07, 0) (one valley, in one spin–orbit branch, 0.28 eV lower). Here k is in the reciprocal axes of the conventional cell. Valleys with a barrier of under 15 meV between them count as one. Where the coupling parts the spins, a valley that is named for a point may lie beside it. Where two bands cross, the interpolation can make the crossing look like a valley.", "The sums count the calculated bands' states within 1.2 eV of the band edges, with BoltzTraP2's limit on the Fermi function's argument (fd._FD_XMAX) set to 60. For the second set, our script finds the mean squared velocity at each energy in bins of 0.005 meV, on up to eight randomly shifted k-meshes.", "BoltzTraP2 interpolated the bands from 359 k-points that symmetry leaves distinct, and misses further points near the edges by about 2 meV. The crystal's lattice planes lie up to 12.0 Å apart, so each k-point near a band edge was put on a line of 12 across the zone, at right angles to those planes. As a check, the sums were repeated with lines of half as many, and with a Fourier series that is smoother from one line to the next, each time with other random shifts. That changes the given tables of Seebeck coefficients and conductivities by 2% or less, with a coefficient's size taken as at least 86 μV/K and at most 500.", "At 900 K and light doping, the undoped crystal's own electrons and holes shrink the second set's values. Those values then hang on the gap.", "The undoped values hang on the gap, and the coefficient above all on the assumption that electrons and holes have the same relaxation time. At 900 K they hold only for a perfect crystal, since a real one's defects can outnumber so few carriers. At 300 and 600 K so few carriers cross the gap that they aren't given.", "The highest power factor is sought among the dopings of 10¹⁷ to 10²¹ per cm³ that give the coefficient the carriers' own sign, and leave the Fermi level within 0.5 eV of the gap. At 900 K it is still rising at one of those limits. At 300 K its coefficient is under 100 μV/K in size, so the carriers' own conduction of heat would leave a poor thermoelectric."]}, "run_times": {"this_property": ["r²SCAN single point (22 atoms, 18 k-points): 42 s on 4 vCPUs (AMD EPYC).", "r²SCAN single point (22 atoms, 75 k-points): 28 s on 16 vCPUs (AMD EPYC).", "r²SCAN single point with band energies, 2 runs (22 atoms, 48 k-points): 23 s (bands at 5 k-points) and 80 s (bands at 87 k-points) on 16 vCPUs (AMD EPYC).", "r²SCAN+SOC single point with band energies, 7 runs (22 atoms, 32 k-points): from 67 s (bands at 21 k-points) to 3.7 min (bands at 24 k-points) on 16 vCPUs, summing to 13 min.", "Gaussian-process model of a hybrid's correction to the bands, 3 runs: 1 to 2 s each on 4 vCPUs (AMD EPYC), summing to 5 s.", "HSE06+SOC single point with band energies, 5 runs (22 atoms, 9 k-points, bands at 6 k-points, light settings): 6.6 to 9.1 min each on 32 vCPUs (Intel Xeon), summing to 41 min.", "r²SCAN+SOC single point with band energies, 6 runs (22 atoms, 32 k-points, bands at 43 k-points): 2.8 to 8.2 min each on 16 vCPUs (Intel Xeon), summing to 33 min.", "BoltzTraP2, band interpolation and Boltzmann transport, 3 runs (22 atoms, 28 bands): from 19 s (359 irreducible k-points) to 25 s (248 irreducible k-points) on 4 vCPUs (Intel Xeon), summing to 68 s.", "BoltzTraP2, band interpolation and search for valleys (22 atoms, 28 bands, 107 irreducible k-points): 3 s on 4 vCPUs (Intel Xeon).", "Together these used 35 vCPU-hours."]}}